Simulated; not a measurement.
{"fragment": "Sc(MeCp)", "formula": "ScC6H7", "abbreviations": {"MeCp": "methylcyclopentadienyl, C6H7"}, "face": "Al₃Sc(111)", "about": "Part of a network of reactions for the thermal atomic layer deposition of Al3Sc on itself. The slab was cut from the crystal at rev-vdW-DF2's lattice (a = 4.094 Å), and is 7.3 Å thick, with its lowest 50% of atoms held and Al and Sc outermost. In rev-vdW-DF2 it had the lowest surface energy of 9 endings of 5 low-index faces that aren't polar, each in its smallest cell, at chemical potentials midway between those of the film's equilibria with its two neighbouring solids. In rev-vdW-DF2's tests of this slab with Cl, CO and an adatom, a finer k-mesh than the energies' moved an energy of adsorption by up to 0.03 eV (2.3%), a wider cell (where the site was the same) by 0.04 eV (2.8%), and more held layers by 0.11 eV (7.6%), where the percentages are of those energies' mean size.", "method": "Plane-wave PAW DFT. rev-vdW-DF2 made the structures and vibrations, from starts that learned potentials proposed, and r²SCAN+rVV10, optB88-vdW and RPBE are single points on those structures. optB88-vdW is close kin to rev-vdW-DF2, so their agreement shows little, and RPBE has no dispersion, so it binds large fragments too weakly. A star marks what is adsorbed. Each fragment is alone in its cell on a clean face, where a film that grows is crowded and rough. Energies are electronic, with no zero-point energy unless they say so. The slab is Al48Sc16, with its lowest 32 atoms held, in a cell of 1.16 nm² by 27.5 Å, with a dipole correction. Its k-mesh is 2×2 shifted for structures and 3×3 shifted for energies, which are extrapolated from a Gaussian smearing of 0.2 eV. Each energy had a search for lower electronic states. rev-vdW-DF2's also tested for a magnet, and the other methods have spin only where it found one. Free molecules and solids were relaxed in rev-vdW-DF2 too, in cells and meshes of their own, and each method has one cutoff for them and the slab. Atoms count as bonded within 1.22 times the sum of their covalent radii plus 0.1 Å, and hollows of different stacking aren't told apart. Wavenumbers are with the slab held still, so by the reduced mass the stretch of a bond to one of its atoms is too low, by up to about half where that atom is much the lighter.", "search": "The learned potential PET-MAD relaxed 112 starts, which were made by docking it at random sites. It then tried 96 changes to the lowest. Another learned potential relaxed 144 more starts. DFT relaxed 5 of the proposed structures.", "known_errors": ["Against 9 binding energies of H, O and small molecules on Ru, Rh and Ir, derived from measurements, the mean absolute error was 0.33 eV (29% of the mean size) in rev-vdW-DF2, 0.49 (43%) in r²SCAN+rVV10, 0.33 (29%) in optB88-vdW and 0.29 (25%) in RPBE. In rev-vdW-DF2, all of them were too strong. RPBE's error is mostly that of NH₃ and two alkanes, which it binds too weakly or not at all. In rev-vdW-DF2, 7 differences between them of over 0.2 eV (0.61 on average) were 25% off, and 100% had the right sign. So rev-vdW-DF2 missed our pass mark (0.2 eV and 25%, with differences under 50% off and 85% right in sign). Trends between faces are barely tested. No measured case had a halogen, a precursor or a large ligand, or was on Mo or a compound.", "In all 26 whole reactions that were checked against tabulated enthalpies (of metal halides, carbonyls and RuO₄), all four methods put the way from the gaseous precursor to the film too far uphill, by a mean 1.6 to 1.9 eV a molecule (47% to 57% of the mean size). Their spread doesn't show this error, and how it's shared among the steps is unknown.", "A random 75 early fragments were searched again, about three times as hard and from another seed. In rev-vdW-DF2 that found a state over 0.1 eV lower (3% of a mean formation energy) in 6 of them, by at most 0.8 eV. The larger ones among them had had about 50 to 65 starts on PET-MAD, where later ones have 112."], "first_starts_that_became_something_else_on_PET-MAD": {"ScH(cyclo[C(CH3)CHCCHCH])*": 2}, "formation_energy_eV": {"reaction": "Sc(solid) + 6 CH4(g) → Sc(MeCp)* + 8.5 H2(g)", "rev-vdW-DF2": 3.98, "r²SCAN+rVV10": 4.53, "optB88-vdW": 3.92, "RPBE": 5.36, "range": "1.44 eV, 32% of their mean size (0.61 eV without RPBE)", "signs": "agree"}, "in_rev-vdW-DF2": {"bonded": "Sc to 3 Al", "bonds_to_the_slab_Å": {"Sc1–Al(s)": [2.82, 2.83, 2.84]}, "own_bonds_Å": {"Sc1–C6": 2.48, "C2–C6": 1.49, "Sc1–C7": 2.45, "C6–C7": 1.42, "Sc1–C9": 2.42, "C7–C9": 1.42, "Sc1–C11": 2.42, "C9–C11": 1.42, "Sc1–C13": 2.45, "C6–C13": 1.42, "C11–C13": 1.42}, "bader_charge_e": 0.78, "bader_charges_e": {"Sc1": 1.42, "C2": -0.01, "C6": -0.12, "C7": -0.17, "C9": -0.18, "C11": -0.18, "C13": -0.17}, "work_function_eV": {"clean": 4.43, "with_it": 3.85}, "largest_move_of_a_slab_atom_Å": 0.16, "wavenumbers_cm-1": "31 56 64 89 92 138 157 194 281 328 336 382 599 608 628 761 762 820 840 857 920 960 997 1022 1038 1050 1222 1230 1337 1338 1372 1394 1435 1448 1477 2854 2910 2954 3111 3119 3128 3135", "structure_Å": "Sc1 0.00 0.00 2.11; C2 0.00 -3.41 3.02; H3 -0.89 -3.62 2.40; H4 0.92 -3.60 2.44; H5 -0.01 -4.16 3.83; C6 -0.02 -2.01 3.56; C7 -1.18 -1.25 3.86; H8 -2.21 -1.56 3.69; C9 -0.77 0.00 4.41; H10 -1.42 0.80 4.74; C11 0.65 0.01 4.44; H12 1.28 0.82 4.81; C13 1.11 -1.23 3.91; H14 2.15 -1.53 3.80; Al(s) 0.01 1.74 -0.12; Al(s) 1.54 -0.91 -0.09; Al(s) -1.51 -0.90 -0.10"}, "run_times": ["a search for a fragment's poses with the learned potential PET-MAD (78 atoms): 701 s on 16 vCPUs (AMD EPYC).", "relaxations with a learned potential, and not DFT (78 atoms): 40 s on one shared H100.", "rev-vdW-DF2 relaxation of a slab, 6 runs (64 to 78 atoms): 17 to 352 s each on 16 vCPUs (AMD EPYC).", "rev-vdW-DF2 single point on a slab, with a search for lower electronic states, 3 runs (64 to 78 atoms): 16 to 270 s each on 16 vCPUs (AMD EPYC).", "r²SCAN+rVV10 single point on a slab, with a search for lower electronic states, 2 runs (64 to 78 atoms): 87 to 109 s each on 16 vCPUs (AMD EPYC).", "optB88-vdW single point on a slab, with a search for lower electronic states, 2 runs (64 to 78 atoms): 23 to 49 s each on 16 vCPUs (AMD EPYC).", "RPBE single point on a slab, with a search for lower electronic states, 2 runs (64 to 78 atoms): 19 to 46 s each on 16 vCPUs (AMD EPYC).", "rev-vdW-DF2 force constants of an adsorbate by finite differences in the DFT code, 3 runs (78 atoms): 338 to 436 s each on 16 vCPUs (AMD EPYC)."]}